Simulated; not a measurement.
{"title": "Co dissolved in ZrSi₂", "series": ["Co in silicides, between the sites", "Co in silicides, on a metal's site", "Co in silicides, on a non-metal's site", "Guests in ZrSi₂, between the sites", "Guests in ZrSi₂, on the Si site", "Guests in ZrSi₂, on the Zr site"], "method": "Plane-wave PAW DFT in our DFT code, in a neutral periodic cell of the ideal crystal, of fixed size, at 0 K, with no zero-point energy or spin–orbit coupling. The learned potentials PET-MAD-S 1.6 and PET-OMat-S 1.0 proposed starting structures, and give none of the values. r²SCAN relaxed them with quicker settings: a 2×2×2 k-mesh, a smearing of 0.2 eV, coarser grids, larger cores for a host's late metals, and plane waves that fade out around 390 eV. r²SCAN's energies are single points at those structures, on a 5×5×5 mesh (interpolated from a coarser one) with that cutoff at 510 eV and a search for lower electronic and magnetic states, and are extrapolated from a smearing of 0.1 eV to none. PBEsol, RPBE and optB86b-vdW gave single points on the coarse mesh, with spin only where r²SCAN has moments and with those structures stretched to each one's own lattice, and take r²SCAN's correction for the mesh.", "definitions": "A solution energy is that of putting one guest atom in the crystal, and is positive where that costs energy. The guest comes from hexagonal close-packed Co, whose atoms' moments, in μB, are 1.8 in r²SCAN, 1.6 in PBEsol, 1.6 in RPBE and 1.6 in optB86b-vdW. A removed host atom goes to a reservoir at either of two limits. Each is where the host meets that pure element (hexagonal close-packed Zr; diamond-cubic Si) or, if that comes first, where the other element's vacancies cost nothing. Each method has its own limits, which are named as in r²SCAN. These are outer bounds, which ignore antisites, the host's other compounds and any that the guest would form. A relaxation volume is by how much the defect would swell the crystal at a fixed shape (which the bulk modulus also assumes), from the cell's pressure. The strain energy is roughly what that swelling would take off the solution energy, and hasn't been taken off. A route's highest saddle includes the making of any vacancy, and so is its activation energy in equilibrium, along its easiest direction. Routes and sites that aren't listed aren't compared, and may be lower.", "known_errors": "These solution energies haven't been checked against measurements. Interstitials' barriers in compounds haven't been checked against measurements. In compounds, activation energies were on average 51% off the measured ones, and 9 of 10 were too high. That misses our mark for the values. In tests, a final mesh 1.6 times as dense moved 9 solution energies by 0.03 eV on average (0.9% of their size, and 0.06 eV at most). Cells of twice the size moved 15 solution energies by 0.05 eV on average (1.4% of their size, and 0.19 eV at most). VASP in our DFT code's place moved 9 solution energies by 0.01 eV on average (0.3% of their size, and 0.03 eV at most).", "doubts": ["Some of these results are doubtful; see the notes after them."], "host": {"name": "ZrSi₂", "structure": "ZrSi₂ type (C49)", "space_group": "Cmcm (63)", "r²SCAN lattice constants, Å": [3.688, 14.868, 3.666], "r²SCAN bulk modulus, GPa": 133, "supercell": "120 sites, at least 13.93 Å from their images", "formation energy, eV per atom": {"r²SCAN": -0.66, "PBEsol": -0.76, "RPBE": -0.63, "optB86b-vdW": -0.67}, "r²SCAN mean Bader charges, e": {"Zr": 1.44, "Si": -0.72}, "r²SCAN chemical potentials, in eV from the pure elements'": {"Zr-rich (where Si vacancies cost nothing)": {"Zr": -0.4, "Si": -0.79}, "Si-rich": {"Zr": -1.99, "Si": 0.0}}}, "sites": {"on the Zr site": {"solution energy, eV": {"against pure Zr": {"r²SCAN": 3.2, "PBEsol": 2.95, "RPBE": 2.76, "optB86b-vdW": 2.89}, "Zr-rich (where Si vacancies cost nothing)": {"r²SCAN": 2.8, "PBEsol": 2.95, "RPBE": 2.54, "optB86b-vdW": 2.89}, "Si-rich": {"r²SCAN": 1.22, "PBEsol": 0.67, "RPBE": 0.87, "optB86b-vdW": 0.88}}, "agreement": "r²SCAN, PBEsol, RPBE and optB86b-vdW put its value against pure Zr from 2.76 to 3.20 eV, a spread of 14% of r²SCAN's value.", "in r²SCAN": {"guest's nearest atoms' distances, Å": {"Si": [2.17, 2.28, 2.28, 2.39, 2.57, 2.57]}, "guest's Bader charge, e": -0.63, "guest's Bader volume, Å³": 14.1, "guest's moment, μB": 0.0, "relaxation volume, Å³": -6.1, "those distances in the perfect crystal, Å": {"Si": [2.72, 2.72, 2.72, 2.72, 2.82, 2.82, 2.82, 2.82, 2.98, 2.98]}, "guest's distance from the site, Å": 0.9, "largest move of a host atom, Å": 0.33, "strain energy of the fixed cell, eV": 0.01, "atoms around the guest (x y z from it, Å)": "Si 0.00 -1.45 1.62; Si 1.84 -1.33 -0.28; Si -1.84 -1.33 -0.28; Si 0.00 -1.23 -2.05; Si -1.62 1.47 1.34; Si 1.62 1.47 1.34; Si 1.70 1.60 -2.09; Si -1.70 1.60 -2.09; Zr 0.00 0.80 3.36"}}, "on the Si site": {"solution energy, eV": {"against pure Si": {"r²SCAN": 0.66, "PBEsol": 0.77, "RPBE": 0.58, "optB86b-vdW": 0.64}, "Zr-rich (where Si vacancies cost nothing)": {"r²SCAN": -0.13, "PBEsol": -0.37, "RPBE": -0.25, "optB86b-vdW": -0.37}, "Si-rich": {"r²SCAN": 0.66, "PBEsol": 0.77, "RPBE": 0.58, "optB86b-vdW": 0.64}}, "agreement": "r²SCAN, PBEsol, RPBE and optB86b-vdW put its value against pure Si from 0.58 to 0.77 eV, a spread of 29% of r²SCAN's value.", "in r²SCAN": {"guest's nearest atoms' distances, Å": {"Si": [2.22, 2.22], "Zr": [2.76, 2.76, 2.76, 2.76]}, "guest's Bader charge, e": -0.95, "guest's Bader volume, Å³": 16.4, "guest's moment, μB": 1.11, "relaxation volume, Å³": -0.1, "guest's moment in the other methods, μB": {"PBEsol": 0.0, "RPBE": 0.59, "optB86b-vdW": 0.13}, "those distances in the perfect crystal, Å": {"Si": [2.39, 2.39], "Zr": [2.72, 2.72, 2.72, 2.72, 2.98, 2.98]}, "guest's distance from the site, Å": 0.08, "largest move of a host atom, Å": 0.15, "strain energy of the fixed cell, eV": 0.0, "atoms around the guest (x y z from it, Å)": "Si 0.00 1.32 -1.78; Si 0.00 1.32 1.78; Zr 1.85 -0.87 1.85; Zr -1.85 -0.87 1.85; Zr -1.85 -0.87 -1.85; Zr 1.85 -0.87 -1.85; Zr 1.85 2.27 0.00; Zr -1.85 2.27 0.00", "each Wyckoff site's energy over the lowest, with the quicker settings, eV": [["4c", 0.0], ["4c", 0.12]]}}, "added, as an interstitial": {"solution energy, eV": {"r²SCAN": -1.26, "PBEsol": -1.43, "RPBE": -1.24, "optB86b-vdW": -1.28}, "agreement": "r²SCAN, PBEsol, RPBE and optB86b-vdW put it from -1.43 to -1.24 eV, a spread of 15% of r²SCAN's value.", "in r²SCAN": {"form": "The guest lies off the sites, 2.0 Å from the nearest.", "guest's nearest atoms' distances, Å": {"Si": [2.2, 2.2, 2.2, 2.2, 2.21]}, "guest's Bader charge, e": -1.28, "guest's Bader volume, Å³": 13.7, "guest's moment, μB": 0.0, "relaxation volume, Å³": 7.6, "atoms around the guest (x y z from it, Å)": "Si 0.00 0.83 -2.04; Si 0.00 0.83 2.04; Si -2.03 0.85 0.00; Si 2.04 0.85 0.00; Si 0.00 -2.21 0.00; Zr 0.00 2.94 0.00; Zr -1.86 -1.34 1.86; Zr -1.86 -1.34 -1.86; Zr 1.86 -1.34 1.86; Zr 1.86 -1.34 -1.86", "strain energy of the fixed cell, eV": 0.01}}}, "compared": {"Zr-rich (where Si vacancies cost nothing)": {"lowest of these sites": {"r²SCAN": "interstitial", "PBEsol": "interstitial", "RPBE": "interstitial", "optB86b-vdW": "interstitial"}, "each route's highest saddle over the guest on its lowest site, eV": {"as an interstitial": {"r²SCAN": 3.78, "PBEsol": 3.63, "RPBE": 3.46, "optB86b-vdW": 3.6}, "by Zr vacancies": {"r²SCAN": 9.97, "PBEsol": 10.97, "RPBE": 9.56, "optB86b-vdW": 10.49}, "by Si vacancies": {"r²SCAN": 2.21, "PBEsol": 2.38, "RPBE": 2.1, "optB86b-vdW": 2.19}}, "lowest of these routes": {"r²SCAN": "by Si vacancies", "PBEsol": "by Si vacancies", "RPBE": "by Si vacancies", "optB86b-vdW": "by Si vacancies"}}, "Si-rich": {"lowest of these sites": {"r²SCAN": "interstitial", "PBEsol": "interstitial", "RPBE": "interstitial", "optB86b-vdW": "interstitial"}, "each route's highest saddle over the guest on its lowest site, eV": {"as an interstitial": {"r²SCAN": 3.78, "PBEsol": 3.63, "RPBE": 3.46, "optB86b-vdW": 3.6}, "by Zr vacancies": {"r²SCAN": 6.81, "PBEsol": 6.42, "RPBE": 6.24, "optB86b-vdW": 6.47}, "by Si vacancies": {"r²SCAN": 3.79, "PBEsol": 4.66, "RPBE": 3.76, "optB86b-vdW": 4.2}}, "lowest of these routes": {"r²SCAN": "as an interstitial", "PBEsol": "as an interstitial", "RPBE": "as an interstitial", "optB86b-vdW": "as an interstitial"}}}, "notes_on_the_results": {"doubts": ["The route by Zr vacancies has doubts, which its own record lists.", "The route by Si vacancies has doubts, which its own record lists."]}, "run_times": ["r²SCAN relaxation of the perfect supercell, in our DFT code (120 atoms): 83 s on 16 vCPUs (AMD EPYC).", "r²SCAN single points at the full cutoff, on the fine mesh with a search for lower electronic states, and on the coarse mesh, in our DFT code, 9 runs (120 to 121 atoms): 28 to 40 s each on one H100.", "single points in PBEsol, RPBE, optB86b-vdW, in our DFT code, 4 runs (120 to 121 atoms): 11 to 68 s each on one H100.", "relaxations of a reference crystal or molecule in each functional, in our DFT code, 8 runs (2 to 8 atoms): 6 to 105 s each on 8 vCPUs (AMD EPYC, AMD EPYC 9755).", "a search for single sites' forms with the learned potential PET-MAD-S 1.6, which only proposes structures, 2 runs (120 atoms): 231 to 291 s each on 4 vCPUs (AMD EPYC).", "r²SCAN relaxations of one site, in our DFT code, 2 runs (120 atoms): 270 to 1,183 s each on 8 vCPUs (AMD EPYC 9755).", "a search for forms and paths with the learned potential PET-MAD-S 1.6, which only proposes structures (121 atoms): 1,535 s on 8 vCPUs (Intel Xeon).", "a stretch of the search for the lowest path, which is many r²SCAN relaxations and elastic bands, in our DFT code, 2 runs (121 atoms): 801 to 943 s each on one H100.", "a search for forms and paths with the learned potential PET-OMat-S 1.0, which only proposes structures (121 atoms): 832 s on 8 vCPUs (Intel Xeon)."]}